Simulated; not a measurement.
{"formula": "LaScGeO5", "space_group": "C2/c", "property": "dielectric response", "method": {"name": "r²SCAN perturbation theory, at 0 K", "program": "dft", "known_error": "In our tests against measurements, in r²SCAN, electronic permittivities under 5, in transition metals' compounds, were typically 10% off (4 crystals), and static ones from 20 to 40 were 16% off (20, mostly measured at room temperature)."}, "notes": ["The indices and the reflectance, at normal incidence, hold well below the gap and above the vibrations, and the polarisability is by Clausius and Mossotti's relation. A single permittivity is a mean over directions, and the single index and the reflectance follow from the mean electronic permittivity. The principal indices are listed lowest first, and the birefringence is their spread.", "Tensors have x along a and y in the plane of a and b, and a Born tensor is that of the atom at its site's listed position, with a row for each direction of the field. An element's sites are numbered in the structure's order.", "The listed frequencies are harmonic, at Γ and transverse, with each degenerate set given once. Stability away from Γ wasn't calculated.", "The remaining notes are on the crystal's structure and ground state.", "The gap in r²SCAN is typically 20 to 30% too narrow, by our tests."], "values": {"static_permittivity": 21.4, "electronic_permittivity": 3.86, "ionic_permittivity": 17.5, "refractive_index": 1.96, "principal_refractive_indices": [1.913, 1.963, 2.016], "birefringence": 0.103, "reflectance_below_the_gap": 0.106, "electronic_polarisability_Å3_per_formula_unit": 12.6, "static_permittivity_tensor": [[24.6, 0, -7.9], [0, 15.6, 0], [-7.9, 0, 23.9]], "electronic_permittivity_tensor": [[3.66, 0, -0.02], [0, 4.06, 0], [-0.02, 0, 3.85]], "born_charges_e": [{"site": "La", "mean": 4.09, "tensor": [[3.78, 0, 0.39], [0, 4.92, 0], [0.27, 0, 3.58]]}, {"site": "Sc", "mean": 4.07, "tensor": [[3.83, -0.14, -0.37], [-0.28, 3.94, 0.74], [0.04, 0.64, 4.46]]}, {"site": "Ge", "mean": 3.3, "tensor": [[3.18, 0, -0.06], [0, 3.58, 0], [-0.28, 0, 3.15]]}, {"site": "O1", "mean": -2.78, "tensor": [[-1.64, 0, 0.82], [0, -3.29, 0], [0.77, 0, -3.41]]}, {"site": "O2", "mean": -2.2, "tensor": [[-2.28, 0.38, 0.08], [0.26, -2.3, -0.42], [0.06, -0.34, -2.04]]}, {"site": "O3", "mean": -2.14, "tensor": [[-2.3, -0.34, -0.47], [-0.32, -2.28, -0.04], [-0.45, -0.13, -1.85]]}], "infrared_active_frequencies_cm-1": [56, 135, 136, 172, 198, 205, 216, 249, 261, 265, 287, 289, 336, 359, 363, 373, 406, 422, 528, 540, 678, 705, 724, 770], "permittivity_that_each_adds": [7.19, 1.19, 0.51, 0.92, 0.02, 0.17, 0.74, 1.12, 1.07, 0.45, 0.2, 0.27, 1.06, 0.33, 0.61, 0.02, 0.32, 0.01, 0.17, 0.63, 0.22, 0.19, 0.1, 0.0], "other_optical_frequencies_cm-1": [32, 96, 123, 137, 177, 196, 209, 247, 266, 294, 327, 370, 399, 420, 425, 524, 648, 695, 722, 777, 790], "highest_polar_longitudinal_frequency_cm-1": 794}, "structure": {"cell": {"a": 6.872, "b": 9.302, "c": 7.276, "beta": 111.63}, "sites": [["La", "4e", 0, 0.3281, 0.25], ["Sc", "4a", 0, 0, 0], ["Ge", "4e", 0, 0.6785, 0.25], ["O", "4e", 0, 0.087, 0.25], ["O", "8f", 0.1109, 0.2124, 0.6165], ["O", "8f", 0.1757, 0.4372, 0.9249]], "relaxed_in": "r²SCAN", "starting_structure": "a calculated one from the Alexandria database"}, "ground_state": {"method": "r²SCAN", "program": "dft", "energy_above_hull_meV_per_atom": 9, "magnetic_order": "none"}, "notes_on_the_results": {"notes": ["Of the 17.5 that the ions add to the mean permittivity, 7.19 comes from the vibration at 56 cm⁻¹ (kinetic energy 50% La, 26% O and 19% Sc). The polar vibrations' mean frequency, weighted by what each adds and taken over inverse squares, is 83 cm⁻¹.", "The lowest optical vibration's kinetic energy is 84% La and 15% O, and the highest one's 88% O and 11% Ge.", "The structure's symmetry forbids piezoelectricity."]}, "run_times": {"this_property": ["r²SCAN DFPT Γ-point phonons, permittivity and Born charges with their ground state (16 atoms, 45 k-points, further k-points of its own for the field's response): 31 s on 16 vCPUs (AMD EPYC)."]}}